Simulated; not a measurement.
{"formula": "Nb4InC2S", "space_group": "P-6m2", "property": "Bader charges", "method": {"name": "r²SCAN, with Bader's analysis of the density", "program": "our DFT code", "known_error": "In our tests on over 100 crystals, our DFT code's and VASP's mean charges of an element differed by 0.01 e in the median, and by about 0.3 e at most, in perchlorates, where our DFT code's match a calculation with all the electrons."}, "notes": ["Sites are numbered by element in the order of the structure's list, and are given only where an element's atoms differ by 0.05 e or more.", "A Bader charge is not an oxidation state: in a salt it's usually smaller, and in an alloy it also counts how the atoms share the space.", "Our own script averages the atoms' charges, and gives any maximum of the density on a bond between two like atoms of a non-metal or metalloid to those atoms.", "Electrons between the atoms, as in an electride, count as an atom's unless the density has a maximum there."], "values": {"mean_charges_e": {"Nb": 1.4, "In": -0.55, "C": -1.9, "S": -1.26}, "charges_of_unlike_sites_e": {"Nb1": 1.55, "Nb2": 1.25}, "mean_basin_volumes_Å3": {"Nb": 13.3, "In": 23.9, "C": 11.6, "S": 18.2}}, "structure": {"cell": {"a": 3.248, "c": 12.966}, "sites": [["Nb", "2g", 0, 0, 0.3624], ["Nb", "2h", "1/3", "2/3", 0.1855], ["In", "1a", 0, 0, 0], ["C", "2i", "2/3", "1/3", 0.2709], ["S", "1d", "1/3", "2/3", 0.5]], "relaxed_in": "r²SCAN", "starting_structure": "a calculated one from the Open Quantum Materials Database"}, "ground_state": {"method": "r²SCAN", "program": "our DFT code", "energy_above_hull_meV_per_atom": 3, "magnetic_order": "none"}, "run_times": {"this_property": ["Our DFT code, r²SCAN single point with Bader charges (8 atoms, 900 k-points): 25 s on 4 vCPUs (AMD EPYC)."]}}